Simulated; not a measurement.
{"formula": "Au2SnTe3", "space_group": "P-3m1", "property": "Mössbauer parameters", "of": {"nucleus": "197Au"}, "method": {"name": "r²SCAN+rVV10", "program": "dft", "known_error": "Those of linear gold(I) were 11 to 38% too small, and those of square-planar gold(III) up to 1.9 mm/s off, most of all where the measured one is near zero."}, "notes": ["Spin–orbit coupling is left out, which can move the gradients at and beside Au, Sn and Te. In our tests it moved some heavy elements' by next to nothing, and Bi's in Bi₂Se₃ by over half."], "caution": "Some of these results are doubtful; see the notes after them.", "values": {"sites": {"Au1": {"isomer_shift_mm_per_s": null, "quadrupole_splitting_mm_per_s": 0.25, "Vzz_1e21_V_per_m2": 2.33, "asymmetry": 0, "Vzz_axis": "along c"}, "Au2": {"isomer_shift_mm_per_s": null, "quadrupole_splitting_mm_per_s": 1.72, "Vzz_1e21_V_per_m2": 16.1, "asymmetry": 0.16, "Vzz_axis": "towards a neighbouring Sn"}}}, "structure": {"cell": {"a": 8.308, "c": 5.175}, "sites": [["Au", "1a", 0, 0, 0], ["Au", "3e", 0.5, 0, 0], ["Sn", "2d", "1/3", "2/3", 0.32], ["Te", "6i", 0.1727, 0.8273, 0.712]], "relaxed_in": "r²SCAN+rVV10", "starting_structure": "a calculated one from the Alexandria database"}, "ground_state": {"method": "r²SCAN+rVV10", "program": "dft", "energy_above_hull_meV_per_atom": 53, "magnetic_order": "none"}, "notes_on_the_results": {"notes": ["The parameters are for atoms at rest. Velocities are for the γ ray of 77.3 keV. The splitting has the sign of eQVzz, for the ground level's tabulated quadrupole moment Q of +547 mb (Stone, IAEA, INDC(NDS)-0833, 2021). A site's number counts its element's sites in the structure's order.", "At Au1 the isomer shift comes out as +0.05 mm/s.", "At Au1, a coarser mesh of k-points changes the quadrupole splitting by 0.02 mm/s.", "At Au2 the isomer shift comes out as +2.30 mm/s.", "By Löwdin's projections in the DFT code, Au1's d orbitals hold 9.71 electrons, and dxy + dx²−y² − (dxz + dyz)/2 − dz² is −0.03, with z along the axis of Vzz; Au2's d orbitals hold 9.59 electrons, and dxy + dx²−y² − (dxz + dyz)/2 − dz² is −0.04, with z along the axis of Vzz. These counts move charge from anions to cations, so they compare only between sites with like neighbours, and to about 0.03 electron. A positive imbalance makes Vzz more positive, but uneven p orbitals, which aren't counted, often outweigh it.", "The isomer shift is against a source in Pt, from the density at the nucleus by a straight line that is fitted to the measured shifts of 12 sites. It misses those by nearly a fifth of their range, so the shift isn't given as a value."]}, "run_times": {"this_property": ["r²SCAN+rVV10 single point with electric field gradients (12 atoms, 768 k-points): 80 s on 4 vCPUs (Intel Xeon).", "r²SCAN+rVV10 single point with electric field gradients on a coarser k-mesh as a check (12 atoms, 288 k-points): 35 s on 4 vCPUs (Intel Xeon).", "r²SCAN+rVV10 single point (12 atoms, 288 k-points): 19 s on 16 vCPUs (Intel Xeon).", "Together these used 13 vCPU-minutes."]}}